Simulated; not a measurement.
{"formula": "CuGaAl6", "space_group": "P4/mmm", "property": "orbital make-up of the electronic states", "method": {"name": "r²SCAN, with Löwdin's projections of the states", "program": "our DFT code", "known_error": "In our tests on 61 crystals, our DFT code and VASP agreed within 0.05 eV on a centre and 1 point on a share nine times in ten, but another choice of orbitals often changes a share by 10 to 60% of itself, and typically moves a centre by 0.1 eV, or by 0.3 for an early metal's d and 0.7 for a metal's p."}, "notes": ["Our DFT code projects the states on free atoms' orbitals, made orthogonal by Löwdin's method, and our own script averages over energy, so counts and shares are approximate.", "A shell's centre is the mean energy of the middle 80% of its filled states, over all its element's atoms, and its marks are the means around their 10% and 90% points. Its count includes its share of the bonds, so a formally empty shell has one too.", "Energies are from the Fermi level, and states are counted down to −12 eV, or −17 for Ga 4s, Ga 4p and Al 3p. A shell may have gaps between its marks, so its centre is a mean and needn't be a level. Weight in a distant band can pull a mark far out, and the centre too.", "Densities of states are of both spins, and are converged to about 5%, except beside narrow peaks and in dips. Those at the Fermi level are averaged over about 0.1 eV, so beside a steep edge they take in its tail.", "The rest of the states lies in shells that aren't named, such as most elements' outer s, or in no orbital, as between the atoms. Most metals' empty p shells aren't projected on, so their neighbours' counts and shares take in part of that weight."], "values": {"filled_shells": {"Cu 3d": {"electrons_per_atom": 9.7, "centre_eV": -3.88, "lower_mark_eV": -4.8, "upper_mark_eV": -2.7}, "Ga 4s": {"electrons_per_atom": 1.2, "centre_eV": -5.81, "lower_mark_eV": -10.6, "upper_mark_eV": -1.1}, "Ga 4p": {"electrons_per_atom": 2.2, "centre_eV": -4.36, "lower_mark_eV": -9.1, "upper_mark_eV": -0.8}, "Al 3p": {"electrons_per_atom": 2.1, "centre_eV": -4.65, "lower_mark_eV": -9.3, "upper_mark_eV": -0.9}}, "states_at_the_fermi_level_per_eV_per_atom": 0.37, "mean_states_per_eV_per_atom_in_ranges_from_the_fermi_level": {"−1.5 to 0 eV": 0.33, "−0.3 to 0 eV": 0.37, "0 to 0.3 eV": 0.34, "0 to 1.5 eV": 0.36}, "shares_at_the_fermi_level_percent": {"Al 3p": 49, "Ga 4p": 11, "Cu 3d": 5, "Ga 4s": 3, "the rest": 32}, "states_at_the_fermi_level_per_eV_per_atom_of_its_element": {"Cu 3d": 0.14, "Ga 4s": 0.083, "Ga 4p": 0.33, "Al 3p": 0.25}}, "structure": {"cell": {"a": 3.953, "c": 7.862}, "sites": [["Cu", "1a", 0, 0, 0], ["Ga", "1b", 0, 0, 0.5], ["Al", "1c", 0.5, 0.5, 0], ["Al", "1d", 0.5, 0.5, 0.5], ["Al", "4i", 0, 0.5, 0.2384]], "relaxed_in": "r²SCAN", "starting_structure": "a calculated one from the Alexandria database"}, "ground_state": {"method": "r²SCAN", "program": "our DFT code", "energy_above_hull_meV_per_atom": 86, "magnetic_order": "none"}, "notes_on_the_results": {"notes": ["Within 1.5 eV of the Fermi level the density of states, per eV and atom and averaged over about 0.1 eV, is highest (0.40) at +0.75 eV. Within 1.5 eV of the Fermi level it is lowest (0.30) at −0.75 eV."]}, "run_times": {"this_property": ["Our DFT code, r²SCAN single point with density of states (8 atoms, 405 k-points, 2,601-point k-mesh for the density of states): 7 s on 16 vCPUs (AMD EPYC)."]}}